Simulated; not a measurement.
{"formula": "CaZn3O4", "space_group": "Cm", "property": "infrared spectrum", "method": {"name": "r²SCAN, from the harmonic vibrations at Γ and the Born charges", "program": "our DFT code", "known_error": "In our tests of r²SCAN on 200 measured infrared and Raman lines of 41 crystals, half of the frequencies were within 1.6% and nine in ten within 7%, soft ones worst, but no intensity was compared with a measurement."}, "notes": ["By symmetry, the optical modes are 14A′ + 7A″, seen in both Raman and infrared spectra.", "Only a few kinds of bond are examined in naming a mode's motion, so it may also stretch others.", "The lines are at their harmonic, transverse frequencies. Stability away from Γ wasn't calculated. Intensities are areas, averaged over directions and for a mole of the formula as it's written. A relative one has the largest as 100. Brackets give the direction of the field that is absorbed. Only the main shares of the kinetic energy are given.", "The remaining notes are on the crystal's structure and ground state.", "The gap of an oxide of Zn, Cd, In or tetravalent Sn in r²SCAN is often half the real one."], "caution": "Some of these results are doubtful; see the notes after them.", "values": {"infrared_active_lines": 21, "strongest_line_cm-1": 344, "its_intensity_km_per_mol": 954, "total_intensity_km_per_mol": 4221, "highest_polar_longitudinal_frequency_cm-1": 591, "lines": [{"frequency_cm-1": 89, "symmetry": "A″ (∥ b)", "relative_intensity": 0, "raman_active": true, "kinetic_energy": "Zn 43%, Ca 36%, O 21%"}, {"frequency_cm-1": 94, "symmetry": "A′ (⊥ b)", "relative_intensity": 0, "raman_active": true, "kinetic_energy": "Zn 63%, Ca 22%, O 15%"}, {"frequency_cm-1": 98, "symmetry": "A′ (⊥ b)", "relative_intensity": 0, "raman_active": true, "kinetic_energy": "Zn 57%, Ca 26%, O 17%"}, {"frequency_cm-1": 113, "symmetry": "A″ (∥ b)", "relative_intensity": 0, "raman_active": true, "kinetic_energy": "Zn 86%"}, {"frequency_cm-1": 121, "symmetry": "A′ (⊥ b)", "relative_intensity": 0, "raman_active": true, "kinetic_energy": "Zn 85%"}, {"frequency_cm-1": 128, "symmetry": "A″ (∥ b)", "relative_intensity": 0, "raman_active": true, "kinetic_energy": "Zn 66%, Ca 20%"}, {"frequency_cm-1": 237, "symmetry": "A′ (⊥ b)", "relative_intensity": 1, "raman_active": true, "kinetic_energy": "Zn 96%"}, {"frequency_cm-1": 268, "symmetry": "A′ (⊥ b)", "relative_intensity": 2, "raman_active": true, "kinetic_energy": "Zn 56%, Ca 35%"}, {"frequency_cm-1": 299, "symmetry": "A′ (⊥ b)", "relative_intensity": 0, "raman_active": true, "kinetic_energy": "Zn 56%, Ca 35%"}, {"frequency_cm-1": 326, "symmetry": "A′ (⊥ b)", "relative_intensity": 89, "raman_active": true, "kinetic_energy": "O 81%, Zn 19%", "motion": "stretches Zn–O"}, {"frequency_cm-1": 340, "symmetry": "A″ (∥ b)", "relative_intensity": 77, "raman_active": true, "kinetic_energy": "O 86%", "motion": "stretches Zn–O"}, {"frequency_cm-1": 344, "symmetry": "A′ (⊥ b)", "relative_intensity": 100, "raman_active": true, "kinetic_energy": "O 82%, Zn 17%", "motion": "stretches Zn–O"}, {"frequency_cm-1": 406, "symmetry": "A″ (∥ b)", "relative_intensity": 27, "raman_active": true, "kinetic_energy": "O 87%", "motion": "stretches Zn–O"}, {"frequency_cm-1": 417, "symmetry": "A′ (⊥ b)", "relative_intensity": 2, "raman_active": true, "kinetic_energy": "O 87%", "motion": "stretches Zn–O"}, {"frequency_cm-1": 433, "symmetry": "A″ (∥ b)", "relative_intensity": 20, "raman_active": true, "kinetic_energy": "O 86%", "motion": "stretches Zn–O"}, {"frequency_cm-1": 444, "symmetry": "A′ (⊥ b)", "relative_intensity": 31, "raman_active": true, "kinetic_energy": "O 78%, Ca 20%"}, {"frequency_cm-1": 461, "symmetry": "A′ (⊥ b)", "relative_intensity": 50, "raman_active": true, "kinetic_energy": "O 75%, Ca 23%"}, {"frequency_cm-1": 496, "symmetry": "A″ (∥ b)", "relative_intensity": 26, "raman_active": true, "kinetic_energy": "O 74%, Ca 26%"}, {"frequency_cm-1": 502, "symmetry": "A′ (⊥ b)", "relative_intensity": 0, "raman_active": true, "kinetic_energy": "O 96%", "motion": "stretches Zn–O"}, {"frequency_cm-1": 544, "symmetry": "A′ (⊥ b)", "relative_intensity": 11, "raman_active": true, "kinetic_energy": "O 95%", "motion": "stretches Zn–O"}, {"frequency_cm-1": 548, "symmetry": "A′ (⊥ b)", "relative_intensity": 4, "raman_active": true, "kinetic_energy": "O 97%"}]}, "structure": {"cell": {"a": 12.103, "b": 3.374, "c": 5.784, "beta": 117.89}, "sites": [["Ca", "2a", 0, 0, 0], ["Zn", "2a", 0.2402, 0, 0.8913], ["Zn", "2a", 0.5006, 0, 0.4877], ["Zn", "2a", 0.7557, 0, 0.4133], ["O", "2a", 0.0552, 0, 0.6887], ["O", "2a", 0.3087, 0, 0.2922], ["O", "2a", 0.5742, 0, 0.2545], ["O", "2a", 0.7935, 0, 0.7895]], "relaxed_in": "r²SCAN", "starting_structure": "a calculated one from the Alexandria database"}, "ground_state": {"method": "r²SCAN", "program": "our DFT code", "energy_above_hull_meV_per_atom": 100, "magnetic_order": "none"}, "repeats": [{"of": "the infrared spectrum", "report": ["The force constants were calculated again, by displacements in VASP with r²SCAN, on the first calculation's structure, with no atom relaxed again. The highest mode lies at 548 cm⁻¹. The line at 344 cm⁻¹ moves to 349. The strengths rest on Born charges from finite fields in VASP with r²SCAN. The strongest line, at 349 cm⁻¹ and of symmetry A′, has 972 km/mol for each formula unit. All the infrared modes together have 4202, or 40.26 km/mol for each Å³. The strongest has 23% of the whole spectrum's strength. The next, at 331 cm⁻¹, is 88% as strong as the strongest, so a small error could make them change places."]}], "notes_on_the_results": {"notes": ["The second strongest line, at 326 cm⁻¹, is 89% as strong as the strongest, so a small error could make them change places.", "The Born charges, as means over directions and each element's atoms, are 2.23 for Ca, 2.07 for Zn and −2.11 for O.", "The remaining notes are on the crystal's structure and ground state.", "Learned potentials relaxed some other structures of this formula and put them higher, and DFT didn't calculate them, so one may still be lower."]}, "run_times": {"this_property": ["Our DFT code, r²SCAN DFPT Γ-point phonons, permittivity and Born charges with their ground state (8 atoms, 135 k-points, further k-points of its own for the field's response): 37 s on 16 vCPUs (AMD EPYC)."]}}